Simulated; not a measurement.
{"formula": "HfMn2Al10", "space_group": "Cmcm", "property": "electric field gradients and quadrupole couplings", "method": {"name": "r²SCAN", "program": "dft", "known_error": "In our tests on 74 crystals, none a known magnet or with a U, 83 quadrupole couplings lay typically 10% from the measured ones, but small ones can be far off, and in four salts with nearly degenerate d orbitals Fe's Mössbauer splittings were mostly 1.6 to 3 times too large."}, "notes": ["The gradients are for atoms at rest. Vzz is the tensor's principal value of largest size. A coupling is the size of eQVzz/h, for the isotope's tabulated quadrupole moment Q (Stone, IAEA, INDC(NDS)-0833, 2021). A site's number counts its element's sites in the structure's order.", "Spin–orbit coupling is left out, which can move the gradients at and beside Hf. In our tests it moved some heavy elements' by next to nothing, and Bi's in Bi₂Se₃ by over half.", "The gradients are those of the magnetic state, whose order, uneven filling of the orbitals or slight distortion can give a site a gradient or an asymmetry that the structure's symmetry forbids. Where it makes a site's atoms differ, the largest is given. An NQR line leaves out the hyperfine field of that order, which would split it.", "The remaining notes are on the crystal's structure and ground state.", "r²SCAN can give a metal moments that are too large, or that the real one lacks, and can choose the wrong order."], "caution": "Some of these results are doubtful; see the notes after them.", "values": {"sites": {"Hf": {"Vzz_1e21_V_per_m2": 4.97, "asymmetry": 0.4, "isotope": "177Hf", "quadrupole_coupling_size_MHz": 405, "highest_NQR_line_MHz": 85.3}, "Mn": {"Vzz_1e21_V_per_m2": 1.48, "asymmetry": 0.49, "isotope": "55Mn", "quadrupole_coupling_size_MHz": 11.8, "highest_NQR_line_MHz": 3.39}, "Al1": {"Vzz_1e21_V_per_m2": -3.38, "asymmetry": 0.04, "Vzz_axis": "along b (towards a neighbouring Mn)", "isotope": "27Al", "quadrupole_coupling_size_MHz": 12.0, "highest_NQR_line_MHz": 3.59}, "Al2": {"Vzz_1e21_V_per_m2": 2.22, "asymmetry": 0.3, "Vzz_axis": "at 68° to its shortest bond (to Al)", "isotope": "27Al", "quadrupole_coupling_size_MHz": 7.87, "highest_NQR_line_MHz": 2.32}, "Al3": {"Vzz_1e21_V_per_m2": 2.97, "asymmetry": 0.34, "Vzz_axis": "at 74° to its shortest bond (to Mn)", "isotope": "27Al", "quadrupole_coupling_size_MHz": 10.5, "highest_NQR_line_MHz": 3.09}, "Al4": {"Vzz_1e21_V_per_m2": 0.76, "asymmetry": 0.48, "Vzz_axis": "at 59° to its shortest bond (to Al)", "isotope": "27Al", "quadrupole_coupling_size_MHz": 2.68, "highest_NQR_line_MHz": 0.774}, "Al5": {"Vzz_1e21_V_per_m2": 2.62, "asymmetry": 0.87, "Vzz_axis": "along a", "isotope": "27Al", "quadrupole_coupling_size_MHz": 9.3, "highest_NQR_line_MHz": 2.51}}}, "structure": {"cell": {"a": 8.878, "b": 10.101, "c": 8.895}, "sites": [["Hf", "4c", 0, 0.1369, 0.25], ["Mn", "8d", 0.25, 0.25, 0], ["Al", "8e", 0.2288, 0, 0], ["Al", "8f", 0, 0.1444, 0.5952], ["Al", "8f", 0, 0.3718, 0.0405], ["Al", "8g", 0.1549, 0.6308, 0.25], ["Al", "8g", 0.2224, 0.3628, 0.25]], "relaxed_in": "r²SCAN", "starting_structure": "a calculated one from the Alexandria database"}, "ground_state": {"method": "r²SCAN", "program": "dft", "energy_above_hull_meV_per_atom": 60, "magnetic_order": "antiferromagnetic"}, "notes_on_the_results": {"notes": ["By Löwdin's projections, Al1's p orbital along the axis of Vzz holds 0.85 electrons, and the two across it 0.70 each on average; Al3's p orbital along the axis of Vzz holds 0.63 electrons, and the two across it 0.79 each on average; Al5's p orbital along the axis of Vzz holds 0.67 electrons, and the two across it 0.80 each on average. These counts move charge from anions to cations, so they compare only between sites with like neighbours, and to about 0.03 electron. In our tests an imbalance of under 0.2 electron followed the gradient poorly.", "At Hf and Mn, a coarser mesh of k-points may change the gradient by up to a quarter, or by 0.04 × 10²¹ V/m² where it is small.", "Where the asymmetry is near 1, Vzz's sign and axis say little."]}, "run_times": {"this_property": ["r²SCAN single point with electric field gradients, 2 runs (52 atoms, spin-polarised): 92 s (72 k-points) and 2.6 min (128 k-points) on 16 vCPUs (AMD EPYC).", "r²SCAN single point (52 atoms, 128 k-points, spin-polarised): 3.6 min on 16 vCPUs (AMD EPYC).", "Together these used 2.1 vCPU-hours."]}}